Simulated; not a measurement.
{"formula": "MnRuAl2", "space_group": "P4/mmm", "property": "magnetocrystalline anisotropy and orbital moments", "method": {"name": "r²SCAN with spin–orbit coupling, in the projected form, by second variation, summed by tetrahedra", "program": "dft", "known_error": "On 20 ferromagnetic metals in our tests, given their measured structures and orders, it had the measured easy direction for 16 and the anisotropy constant within a factor of two for 10, but another order can reverse its sign. r²SCAN has no unique form for spins that can tilt. On 60 random magnets with small cells, in the DFT code but with smearing, older PAW data and coarser k-meshes, the spin–orbit part in its multicollinear form, which we trust less, differed from the projected form's by a median of 21%, and had the other sign for 6. In the projected form, second variation came within 10% of self-consistent runs for 56 of the 58 of those that had both."}, "notes": ["In the calculated order, spins are opposed in half of the Mn–Mn pairs at 3.09 Å and in all at 4.37 Å. The real crystal's pattern can be another.", "The anisotropy is for 0 K, and includes the dipolar energy. We haven't tested the orbital moments against measurements.", "The remaining notes are on the crystal's structure and ground state.", "r²SCAN can give a metal moments that are too large, or that the real one lacks, and can choose the wrong order."], "caution": "The crystal's structure or ground state is in some doubt; see the notes after the results.", "values": {"anisotropy_constant_MJ_per_m3": 0.51, "anisotropy_energy_meV_per_magnetic_atom": 0.17, "easy_axis": "b", "hard_axis": "c", "direction_is_clear_of_the_k_point_error": true, "orbital_moments_μB": {"spins along b": {"Mn": 0.027}, "spins along a": {"Mn": 0.02}}}, "structure": {"cell": {"a": 3.09, "c": 5.725}, "sites": [["Mn", "1a", 0, 0, 0], ["Ru", "1b", 0, 0, 0.5], ["Al", "2h", 0.5, 0.5, 0.261]], "relaxed_in": "r²SCAN", "starting_structure": "a calculated one from the Alexandria database"}, "ground_state": {"method": "r²SCAN", "program": "dft", "energy_above_hull_meV_per_atom": 8, "magnetic_order": "antiferromagnetic"}, "notes_on_the_results": {"notes": ["Spin–orbit coupling is added to the collinear state by second variation. In r²SCAN the spin moments within atomic spheres are Mn ±3.43 μB.", "The easiest direction is b. Spins along a cost 0.173 meV per magnetic atom more, and along c, the hardest, 0.571. The barrier between the first two is K = 0.51 MJ/m³, to within about 0.03 from the k-points and how they are summed. The order has less symmetry than the crystal, and this is for the domain whose spins are reversed by the shortest step along b and kept by that along a.", "In meV per magnetic atom, the energy along a less that along b is made of +0.281 from spin–orbit coupling in second variation with smearing, +0.002 from removing the smearing and −0.110 from the dipolar fields between the atoms (without a sample's shape). Half the change in each element's spin–orbit energy is Mn +0.057, Ru +0.223, Al +0.001. That splits what two elements cause together equally between them, and would add up to the first part if second order were exact.", "Orbital moments are means over a site's atoms, projected on orthogonalised (Löwdin) atomic orbitals, in second variation, and positive where parallel to the atom's spin.", "The dipolar part is summed over the spin density of the run without spin–orbit coupling. It leaves out each atom's field on itself, taking an atom to be all the points that lie nearest to it. With touching spheres as the atoms, it would be −0.103 meV per magnetic atom, in place of −0.110.", "In its projected form, r²SCAN sees the spin density only along the direction that is being tested, so a tilt of the spins away from that direction has no exchange field.", "The finest k-mesh has 3,072 points. The directions' energies are summed on it by tetrahedra, which have no smearing but converge more slowly with the k-mesh. The density, the spin and orbital moments and the elements' shares have a Gaussian smearing of 0.1 eV. The PAW data and the cutoff, of 528 eV, are the defaults of the DFT code.", "The remaining notes are on the crystal's structure and ground state.", "In its magnetic order, a distortion strains the crystal by up to 0.5%, which is averaged out in the structure that is given."]}, "run_times": {"this_property": ["r²SCAN single point (8 atoms, 384 k-points, spin-polarised): 21 s on 4 vCPUs (Intel Xeon).", "NumPy and SciPy, dipolar sum over the spin density: 4 s on 4 vCPUs (Intel Xeon).", "r²SCAN single point with force-theorem magnetic anisotropy, continued from the converged state (8 atoms, 384 k-points, 3,072-point k-mesh for the non-self-consistent bands, spin-polarised): 3.1 min on 4 vCPUs (Intel Xeon).", "Together these used 14 vCPU-minutes."]}}